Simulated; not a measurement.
{"formula": "Al7C3N3", "space_group": "P6_3mc", "property": "vacancy", "of": {"defect": "Al vacancy", "site": ["Al", "2b", "1/3", "2/3", 0.3589], "charge": 0}, "method": {"name": "r²SCAN supercell, relaxed in a fixed cell", "program": "dft", "known_error": "In 25 pure metals the vacancy's energy was 0.3 eV from the measured one on average and up to 1.1 eV off; no alloy or metallic compound was checked, and of magnetic compounds only two oxides, whose O vacancies were 0.3 and 0.9 eV too high."}, "notes": ["It is in a supercell of 182 atoms that repeats every 8.6 Å.", "Its cell was run without spin, so no moment was looked for. The defect shifts the Fermi level of so small a cell, so the energy can lie 0.5 eV above a lone defect's.", "In the compound the chemical potential of Al is at most its element's, and wherever it is lower, the vacancy costs less by as much.", "An element's sites are numbered in the order in which the structure lists them."], "values": {"formation_energy_with_its_atom_put_in_its_element_eV": 0.53, "the_same_with_no_atom_moved_eV": 4.07, "element_as": "fcc Al (space group Fm-3m)", "change_of_net_moment_muB": null}, "structure": {"cell": {"a": 3.232, "c": 31.858}, "sites": [["Al", "2a", 0, 0, 0], ["Al", "2a", 0, 0, 0.1302], ["Al", "2a", 0, 0, 0.2807], ["Al", "2b", "1/3", "2/3", 0.0726], ["Al", "2b", "1/3", "2/3", 0.2019], ["Al", "2b", "1/3", "2/3", 0.3589], ["Al", "2b", "1/3", "2/3", 0.9206], ["C", "2a", 0, 0, 0.0601], ["C", "2a", 0, 0, 0.3888], ["C", "2b", "1/3", "2/3", 0.1409], ["N", "2a", 0, 0, 0.2231], ["N", "2b", "1/3", "2/3", 0.3012], ["N", "2b", "1/3", "2/3", 0.9773]], "relaxed_in": "r²SCAN", "starting_structure": "a measured one from the Crystallography Open Database"}, "ground_state": {"method": "r²SCAN", "program": "dft", "energy_above_hull_meV_per_atom": 110, "magnetic_order": "none"}, "notes_on_the_results": {"notes": ["Of the sites that DFT relaxed, the cheapest is Al6.", "Relaxing moves the nearest atoms: 1 N by 0.27 Å outwards; 3 C by 0.18 Å outwards on average. The only distance that shortens by 0.4 Å or more, to under 3.6 Å, is Al–N, from 3.16 to 2.70 Å.", "A learned potential (PET-OMat) gave DFT its first guesses, and found no other low minimum by pushing the atoms around this vacancy. Also relaxed: Al7, 0.01 eV higher (its largest move is Al's 0.61 Å and its shortest new contact is Al–N at 2.07 Å). Further sites were relaxed only with that potential, which puts Al3, Al1, Al2 and 2 more higher, though it can misrank them."]}, "run_times": {"this_property": ["Choice of a supercell: 2 s on 16 vCPUs (AMD EPYC).", "The learned potential PET-OMat, relaxations of a supercell with a vacancy (181 atoms, 7 defect positions): 2.3 min on 16 vCPUs (AMD EPYC).", "r²SCAN relaxation in a fixed cell, 3 runs (181 atoms, 16 k-points, 7 steps): 61 s to 2.4 min each on 16 vCPUs, summing to 4.5 min.", "r²SCAN relaxation in a fixed cell (182 atoms, 16 k-points, 6 steps): 5 s on one H100 GPU.", "r²SCAN single point, 3 runs: from 77 s (26 atoms, 686 k-points) to 3.9 min (181 atoms, 98 k-points) on 16 vCPUs, summing to 8.2 min.", "r²SCAN single point, 3 runs: from 25 s (26 atoms, 112 k-points) to 1.8 min (181 atoms, 16 k-points) on 4 vCPUs, summing to 3.9 min.", "Together these used 4.3 vCPU-hours and 5 s of an H100.", "Its runs, timed or not, include those on the perfect crystal, but not any shared ones behind its element's energy."]}}